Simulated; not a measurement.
{"formula": "CdV2O6", "space_group": "C2/m", "property": "spin–orbit splittings at the band edges", "method": {"name": "r²SCAN with spin–orbit coupling", "program": "dft", "known_error": "In our tests on 11 semiconductors with no atom heavier than tellurium, r²SCAN's split-off energies were typically 5% under the measured ones (in Carrier and Wei, arXiv:cond-mat/0403409), while its gaps are usually too narrow, and its spin splittings have had only one test against measurement (Sakano et al., arXiv:1205.3005)."}, "notes": ["The bands, and so the gap, were made self-consistent with spin–orbit coupling, with no atom moved.", "The crystal has an inversion, which with time reversal keeps every level twofold, so no band's spins are split.", "Coordinates of k are in the reciprocal axes of the conventional cell.", "The remaining notes are on the crystal's structure and ground state.", "In our tests on thirteen oxides of pentavalent V, the gap in r²SCAN was from 13% narrower than the measured one to 30% wider, and more often wider."], "structure": {"cell": {"a": 9.403, "b": 3.538, "c": 6.979, "beta": 112.48}, "sites": [["Cd", "2a", 0, 0, 0], ["V", "4i", 0.1863, 0, 0.6398], ["O", "4i", 0.0298, 0, 0.6976], ["O", "4i", 0.3051, 0, 0.4361], ["O", "4i", 0.3338, 0, 0.8706]], "relaxed_in": "r²SCAN", "starting_structure": "a measured one from the Crystallography Open Database"}, "values": {"r²SCAN_gap_without_the_coupling_eV": 2.57, "r²SCAN_gap_with_the_coupling_eV": 2.56, "valence_top_at": "zone-boundary point k = (0.5, 0.5, −0.5)", "conduction_bottom_at": "near k = (0.48, 0.35, −0.54)", "valence_spin_splitting_meV": 0, "valence_spin_splitting_coefficient_α_eV_Å": 0, "conduction_spin_splitting_meV": 0, "conduction_spin_splitting_coefficient_α_eV_Å": 0}, "ground_state": {"method": "r²SCAN", "program": "dft", "energy_above_hull_meV_per_atom": 0, "magnetic_order": "none"}, "notes_on_the_results": {"notes": ["Without the coupling, neither edge is a threefold level that lies clear of the other bands, so no split-off energy is given."]}, "run_times": {"this_property": ["r²SCAN+SOC single point with band energies (9 atoms, 100 k-points, with a search for the band edges over many further k-points): 7 s on 16 vCPUs (AMD EPYC)."]}}